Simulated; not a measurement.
{"formula": "W2Co3Rh3", "space_group": "Amm2", "property": "magnetic ground state among collinear orders", "method": {"name": "r²SCAN", "program": "dft", "known_error": "On metals of V to Ni other than oxides and halides in our tests, it told rightly whether a magnet has a net moment or is an antiferromagnet in 82 of 96, made strong magnets' net moments 14% too large on average, and gave moments to 13 of 22 that have no magnetic order. Its competing phases and elements may have used any of our builds. Put on one zero, their energies agreed within 0.13 meV per atom in nine of ten, but about one magnetic run in fifty ended in another state."}, "notes": ["The moments are spins alone, and a site's is that within a sphere whose radius is about 0.4 of its atom's shortest bond.", "A label such as W1 counts that element's sites, in the structure's order.", "The values with spin–orbit coupling rest on a further run, with no atom moved and the spins started along c. All the others leave it out.", "r²SCAN puts the magnetic metals Cr, Fe and Co too low in energy beside many of their compounds, so one that has been made can seem unstable, most of all where that element is among its competing phases.", "Plain r²SCAN's moments in the antiferromagnetic metals that we tested were about right where the measured ones are large, but 1 to 2 μB too high where those are about 2 μB or less. Plain r²SCAN also gives moments, small or large, to many metals that have no magnetic order."], "caution": "Some of these results are doubtful; see the notes after them.", "structure": {"cell": {"a": 4.27, "b": 5.331, "c": 9.126}, "sites": [["W", "2a", 0, 0, 0], ["W", "2b", 0.5, 0, 0.3356], ["Co", "2a", 0, 0, 0.4964], ["Co", "4e", 0.5, 0.2457, 0.5784], ["Rh", "2b", 0.5, 0, 0.8312], ["Rh", "4d", 0, 0.2487, 0.7419]], "relaxed_in": "r²SCAN", "starting_structure": "a calculated one from the Open Quantum Materials Database"}, "values": {"magnetic_order": "antiferromagnetic", "kind_of_order_is_decided_in_this_method": true, "net_moment_μB_per_formula_unit": 0.0, "site_moments_μB": {"W1": [0.1, -0.1], "W2": [0.04, -0.04], "Co1": [1.31, -1.31], "Co2": [1.48, -1.48], "Rh1": [0.05, -0.05], "Rh2": [0.09, -0.09]}, "with_spin_orbit": {"sizes_of_spin_moments_μB": {"Co": {"from": 1.32, "to": 1.47}}}, "without_it_on_the_same_k_points": {"sizes_of_spin_moments_μB": {"Co": {"from": 1.32, "to": 1.47}}}, "list_of_orders": [{"order": "the ground state's order (spins opposed in none of the Co2–Co2 pairs at 2.59 Å, none of the Co1–Co2 pairs at 2.60 Å, none of the Co2–Co2 pairs at 2.72 Å and all at 4.57 Å)", "energy_meV_per_magnetic_atom": -13.9}, {"order": "parallel spins", "energy_meV_per_magnetic_atom": 0}, {"order": "spins opposed in none of the Co2–Co2 pairs at 2.59 Å, none of the Co1–Co2 pairs at 2.60 Å, all of the Co2–Co2 pairs at 2.72 Å and half at 4.57 Å", "energy_meV_per_magnetic_atom": 16.5}, {"order": "spins opposed in all of the Co2–Co2 pairs at 2.59 Å, half of the Co1–Co2 pairs at 2.60 Å, none of the Co2–Co2 pairs at 2.72 Å and half at 4.57 Å", "energy_meV_per_magnetic_atom": 45}]}, "ground_state": {"method": "r²SCAN", "program": "dft", "energy_above_hull_meV_per_atom": 83}, "notes_on_the_results": {"notes": ["By their coarse meshes of k-points, the list's energies can be several meV off.", "Spins are parallel out to 4.27 Å, and opposed in all of the Co2–Co2 pairs at 4.56 Å and in all of the Co1–Co2 pairs at 4.58 Å.", "This is the lowest state found from 13 collinear starts. The list's distances and energies, per Co, are from rougher runs with fewer k-points, on the structure relaxed from parallel spins. With the two compared states relaxed and with the full k-points, this state lies 14.6 meV per Co below parallel spins. The list leaves out further states, from +43 up."]}}